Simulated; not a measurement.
{"formula": "AgZn2GaO4", "space_group": "I-42m", "property": "relaxed structure and formation energy", "method": {"name": "r²SCAN", "program": "dft", "known_error": "On oxides and halides in our tests, it missed measured formation enthalpies by 0.07 eV per atom and volumes by 1% on average. Its competing phases and elements may have used any of our builds. Put on one zero, their energies agreed within 0.13 meV per atom in nine of ten, but about one magnetic run in fifty ended in another state."}, "notes": ["A learned potential took the relaxation's first steps, and DFT finished it. No distortion of lower symmetry was looked for, except any that an order of spins or orbitals brings, so the crystal may be unstable against one.", "The hull is built from a list of measured and predicted phases of these elements, in the same method. Most of those were relaxed by a learned potential and then loosely by DFT, which in a few left the potential's cell as it was.", "In our tests the cohesive energies of 22 transition metals missed by 0.4 eV per atom on average, and a compound carries its elements' errors in proportion.", "The formation energy is relative to fcc Ag, hcp Zn, α-Ga and O₂ molecules.", "Our list of phases has no other structure of this formula, so none was compared.", "r²SCAN puts Cu's and Ag's filled d levels too high, so such a compound's gap is typically 0.8 to 1.5 eV too narrow, and can close."], "caution": "Some of these results are doubtful; see the notes after them.", "structure": {"cell": {"a": 4.84, "c": 8.588}, "sites": [["Ag", "2a", 0, 0, 0], ["Zn", "4d", 0, 0.5, 0.25], ["Ga", "2b", 0, 0, 0.5], ["O", "8i", 0.2091, 0.2091, 0.3637]], "relaxed_in": "r²SCAN", "before_relaxation": {"source": "a calculated one from the Alexandria database", "space_group": "I-42m", "cell": {"a": 4.898, "c": 8.798}, "sites": [["Ag", "2a", 0, 0, 0], ["Zn", "4d", 0, 0.5, 0.25], ["Ga", "2b", 0, 0, 0.5], ["O", "8i", 0.2093, 0.2093, 0.3648]]}}, "values": {"formation_energy_eV_per_atom": -1.45, "energy_above_hull_meV_per_atom": 79, "cohesive_energy_eV_per_atom": 3.95, "band_gap_eV": 0.48, "gap_is_direct": false, "least_direct_gap_eV": 0.73, "density_g_per_cm3": 6.15, "volume_Å3_per_atom": 12.57, "magnetic_order": "none", "dimensions_of_bonding": 3, "is_polar": false, "nearest_neighbours_Å": {"Ga–O": 1.85, "Zn–O": 1.99, "Ag–O": 2.31}, "neighbours": {"Ag": "4 O at 2.31 Å [AgO₄ tetrahedron, angles 105 to 119°]", "Zn": "4 O at 1.99 Å [ZnO₄ tetrahedron, angles 104 to 121°]", "Ga": "4 O at 1.85 Å [GaO₄ tetrahedron, angles 101 to 114°]", "O": "1 Ga at 1.85 Å, 2 Zn at 1.99 Å and 1 Ag at 2.31 Å"}, "shortest_distances_of_other_pairs_Å": {"Ag–Zn": 3.24, "Zn–Ga": 3.24, "Ag–Ga": 3.42, "Zn–Zn": 3.42}, "lowest_mixture_of_other_formulas": [{"formula": "ZnO", "space_group": "P6_3mc", "share_of_atoms": 0.5, "formation_energy_eV_per_atom": -1.636, "structure_is_from": "the Materials Project"}, {"formula": "AgGaO2", "space_group": "P6_3/mmc", "share_of_atoms": 0.5, "formation_energy_eV_per_atom": -1.423, "structure_is_from": "the Materials Project"}], "energy_above_that_mixture_meV_per_atom": 79}, "notes_on_the_results": {"notes": ["With a gap as narrow as this crystal's, r²SCAN can put the wrong valley lowest, as it does in Ge.", "Through its 4 O, Ag shares corners with 8 Zn and 4 Ga. Through its 4 O, Zn shares corners with 4 Ag, 4 Zn (Zn–O–Zn 119°) and 4 Ga. Through its 4 O, Ga shares corners with 4 Ag and 8 Zn.", "No moments survive from a start with parallel spins.", "The band gap is indirect, from a point near k = (0.34, 0, 1) to Γ. The least direct gap lies at Γ. Here k is in the reciprocal axes of the conventional cell."]}, "run_times": {"relaxation_and_ground_state": ["The learned potential PET-MAD, first guess at the structure, which DFT may not use (8 atoms): 14 s on 4 vCPUs (AMD EPYC).", "r²SCAN single point, 3 runs (8 atoms): from 6 s (432 k-points) to 11 s (5×5×5 k-mesh, spin-polarised) on 4 vCPUs, summing to 25 s.", "r²SCAN relaxation (8 atoms, 200 k-points, 5 steps): 11 s on 4 vCPUs (Intel Xeon 6975P-C).", "r²SCAN single point with band energies, 2 runs (8 atoms, 245 k-points): 8 s (bands at 10 k-points) and 15 s (bands at 115 k-points) on 4 vCPUs (AMD EPYC).", "Together these used 4.9 vCPU-minutes."]}}